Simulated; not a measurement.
{"formula": "CdAlAsSe", "space_group": "R3m", "property": "orbital make-up of the electronic states", "method": {"name": "r²SCAN+rVV10, with Löwdin's projections of the states", "program": "our DFT code", "known_error": "In our tests on 61 crystals, our DFT code and VASP agreed within 0.05 eV on a centre and 1 point on a share nine times in ten, but another choice of orbitals often changes a share by 10 to 60% of itself, and typically moves a centre by 0.1 eV, or by 0.3 for an early metal's d and 0.7 for a metal's p."}, "notes": ["Our DFT code projects the states on free atoms' orbitals, made orthogonal by Löwdin's method, and our own script averages over energy, so counts and shares are approximate.", "A shell's centre is the mean energy of the middle 80% of its filled states, over all its element's atoms, and its marks are the means around their 10% and 90% points. Its count includes its share of the bonds, so a formally empty shell has one too.", "In our tests against measurement (in arXiv:1505.05245 and arXiv:2007.11150), r²SCAN put the d states of Zn and Cd 1.6 to 3.2 eV too high.", "Energies are from the valence-band top, and states are counted down to −17 eV. A shell may have gaps between its marks, so its centre is a mean and needn't be a level. Weight in a distant band can pull a mark far out, and the centre too.", "The shares of the highest filled and the lowest empty state are means over any states that are degenerate with them. Those within 0.3 eV can differ, since a flatter band nearby can outweigh that state.", "These states are calculated without spin–orbit coupling, which would split Se 4p.", "The remaining notes are on the crystal's structure and ground state.", "The gap in r²SCAN+rVV10 is typically 20 to 30% too narrow, by our tests."], "caution": "Some of these results are doubtful; see the notes after them.", "values": {"filled_shells": {"Cd 4d": {"electrons_per_atom": 10.0, "centre_eV": -8.09, "lower_mark_eV": -8.3, "upper_mark_eV": -7.8}, "Al 3p": {"electrons_per_atom": 1.7, "centre_eV": null, "lower_mark_eV": null, "upper_mark_eV": -1.3}, "As 4s": {"electrons_per_atom": 1.5, "centre_eV": -10.46, "lower_mark_eV": -11.1, "upper_mark_eV": -7.0}, "As 4p": {"electrons_per_atom": 4.1, "centre_eV": -2.12, "lower_mark_eV": -4.9, "upper_mark_eV": -0.7}, "Se 4p": {"electrons_per_atom": 5.0, "centre_eV": -2.49, "lower_mark_eV": -5.2, "upper_mark_eV": -0.8}}, "shares_within_0.3_eV_of_the_valence_band_top_percent": {"As 4p": 47, "Se 4p": 43, "Al 3p": 5, "Cd 4d": 3, "the rest": 3}, "shares_within_0.3_eV_of_the_conduction_band_bottom_percent": {"As 4s": 15, "As 4p": 5, "Se 4p": 4, "Al 3p": 2, "the rest": 75}, "shares_of_the_highest_filled_state_percent": {"As 4p": 50, "Se 4p": 42, "Al 3p": 4, "Cd 4d": 3, "the rest": 2}, "shares_of_the_lowest_empty_state_percent": {"As 4s": 17, "As 4p": 2, "Al 3p": 1, "the rest": 80}}, "structure": {"cell": {"a": 4.104, "c": 20.662}, "sites": [["Cd", "3a", 0, 0, 0], ["Al", "3a", 0, 0, 0.4935], ["As", "3a", 0, 0, 0.1254], ["Se", "3a", 0, 0, 0.6106]], "relaxed_in": "r²SCAN+rVV10", "starting_structure": "a calculated one, made by putting other elements into a structure from the Materials Project or the Crystallography Open Database and relaxing it with the learned potential PET-OMat"}, "ground_state": {"method": "r²SCAN+rVV10", "program": "our DFT code", "energy_above_hull_meV_per_atom": 11, "magnetic_order": "none"}, "notes_on_the_results": {"notes": ["Part of Al 3p lies far down, among the s bands, which pull its lower mark down to −11.5 eV, and can pull its centre too, which comes out at −4.70 eV, so neither is given as a value.", "The rest of the states lies in shells that aren't named, such as most elements' outer s, or in no orbital, as between the atoms. At the conduction-band bottom it is so large that the named shells are a poor description. Most metals' empty p shells aren't projected on, so their neighbours' counts and shares take in part of that weight."]}, "run_times": {"this_property": ["Our DFT code, r²SCAN+rVV10 single point with density of states (4 atoms, 7×7×7 k-mesh, 16×16×16 k-mesh for the density of states): 20 s on 16 vCPUs (AMD EPYC)."]}}